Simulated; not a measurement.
{"formula": "YSi4B18C", "space_group": "C2/m", "property": "electric field gradients and quadrupole couplings", "method": {"name": "r²SCAN", "program": "dft", "known_error": "In our tests on 74 crystals, 83 quadrupole couplings of various elements lay typically 10% from the measured ones, and within 25% four times in five, though small ones can be far off."}, "notes": ["The gradients are for atoms at rest. Vzz is the tensor's principal value of largest size. A coupling is the size of eQVzz/h, for the isotope's tabulated quadrupole moment Q (Stone, IAEA, INDC(NDS)-0833, 2021). A site's number counts its element's sites in the structure's order.", "The remaining notes are on the crystal's structure and ground state.", "In an intermetallic compound, boride, carbide or silicide of a transition metal, the gap in r²SCAN can be too wide as well as too narrow."], "caution": "Some of these results are doubtful; see the notes after them.", "structure": {"cell": {"a": 12.274, "b": 10.001, "c": 7.886, "beta": 104.95}, "sites": [["Y", "4e", 0.25, 0.25, 0], ["Si", "4i", 0.0711, 0, 0.9276], ["Si", "4i", 0.2354, 0, 0.1615], ["Si", "8j", 0.0384, 0.193, 0.7551], ["B", "4i", 0.3763, 0, 0.0631], ["B", "4i", 0.4877, 0, 0.7697], ["B", "8j", 0.0342, 0.3564, 0.9127], ["B", "8j", 0.1091, 0.4105, 0.1274], ["B", "8j", 0.1185, 0.2044, 0.3947], ["B", "8j", 0.1423, 0.3704, 0.4879], ["B", "8j", 0.1577, 0.219, 0.6248], ["B", "8j", 0.1965, 0.3239, 0.3024], ["B", "8j", 0.2125, 0.0851, 0.5222], ["B", "8j", 0.2386, 0.1537, 0.3271], ["C", "4i", 0.4482, 0, 0.551]], "relaxed_in": "r²SCAN", "starting_structure": "a guess, made by putting other elements into another crystal's structure, and relaxing or resizing it with learned potentials"}, "values": {"sites": {"Y": {"Vzz_1e21_V_per_m2": 5.92, "asymmetry": 0.41}, "Si1": {"Vzz_1e21_V_per_m2": 1.25, "asymmetry": 0.13}, "Si2": {"Vzz_1e21_V_per_m2": 3.44, "asymmetry": 0.66}, "Si3": {"Vzz_1e21_V_per_m2": -4.14, "asymmetry": 0.83}, "B1": {"Vzz_1e21_V_per_m2": -0.47, "asymmetry": 0.42, "Vzz_axis": "at 59° to its shortest bond (to B)", "isotope": "11B", "quadrupole_coupling_size_MHz": 0.458, "highest_NQR_line_MHz": 0.236}, "B2": {"Vzz_1e21_V_per_m2": -1.2, "asymmetry": 0.15, "Vzz_axis": "towards a neighbouring C", "isotope": "11B", "quadrupole_coupling_size_MHz": 1.18, "highest_NQR_line_MHz": 0.593}, "B3": {"Vzz_1e21_V_per_m2": -0.62, "asymmetry": 0.73, "Vzz_axis": "at 52° to its shortest bond (to B)", "isotope": "11B", "quadrupole_coupling_size_MHz": 0.609, "highest_NQR_line_MHz": 0.33}, "B4": {"Vzz_1e21_V_per_m2": -0.95, "asymmetry": 0.16, "Vzz_axis": "towards a neighbouring B", "isotope": "11B", "quadrupole_coupling_size_MHz": 0.93, "highest_NQR_line_MHz": 0.467}, "B5": {"Vzz_1e21_V_per_m2": -0.57, "asymmetry": 0.59, "Vzz_axis": "at 54° to its shortest bond (to B)", "isotope": "11B", "quadrupole_coupling_size_MHz": 0.558, "highest_NQR_line_MHz": 0.295}, "B6": {"Vzz_1e21_V_per_m2": -1.01, "asymmetry": 0.25, "Vzz_axis": "towards a neighbouring C", "isotope": "11B", "quadrupole_coupling_size_MHz": 0.993, "highest_NQR_line_MHz": 0.501}, "B7": {"Vzz_1e21_V_per_m2": -0.66, "asymmetry": 0.16, "Vzz_axis": "at 57° to its shortest bond (to B)", "isotope": "11B", "quadrupole_coupling_size_MHz": 0.652, "highest_NQR_line_MHz": 0.327}, "B8": {"Vzz_1e21_V_per_m2": -0.79, "asymmetry": 0.15, "Vzz_axis": "at 15° to its shortest bond (to B)", "isotope": "11B", "quadrupole_coupling_size_MHz": 0.775, "highest_NQR_line_MHz": 0.389}, "B9": {"Vzz_1e21_V_per_m2": -1.43, "asymmetry": 0.16, "Vzz_axis": "towards a neighbouring B", "isotope": "11B", "quadrupole_coupling_size_MHz": 1.4, "highest_NQR_line_MHz": 0.704}, "B10": {"Vzz_1e21_V_per_m2": 0.23, "asymmetry": 0.48, "Vzz_axis": "at 30° to its shortest bond (to B)", "isotope": "11B", "quadrupole_coupling_size_MHz": 0.222, "highest_NQR_line_MHz": 0.115}, "C": {"Vzz_1e21_V_per_m2": 1.6, "asymmetry": 0.02}}}, "ground_state": {"method": "r²SCAN", "program": "dft", "energy_above_hull_meV_per_atom": 2, "magnetic_order": "none"}, "notes_on_the_results": {"notes": ["By Löwdin's projections, B2's p orbital along the axis of Vzz holds 0.82 electrons, and the two across it 0.68 each on average; B6's p orbital along the axis of Vzz holds 0.81 electrons, and the two across it 0.69 each on average; B9's p orbital along the axis of Vzz holds 0.93 electrons, and the two across it 0.71 each on average. These counts move charge from anions to cations, so they compare only between sites with like neighbours, and to about 0.03 electron. In our tests such counts followed large changes of a gradient, but not always those of about 10%.", "Where the asymmetry is near 1, Vzz's sign and axis say little."]}, "run_times": {"this_property": ["r²SCAN single point with electric field gradients (48 atoms, 90 k-points): 12 s on 16 vCPUs (AMD EPYC).", "r²SCAN single point (48 atoms, 90 k-points): 23 s on 16 vCPUs (AMD EPYC).", "Together these used 9.3 vCPU-minutes."]}}